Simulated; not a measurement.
{"formula": "ScZr3Zn4", "space_group": "P4/mmm", "property": "orbital make-up of the electronic states", "method": {"name": "r²SCAN, with Löwdin's projections of the states", "program": "our DFT code", "known_error": "In our tests on 61 crystals, our DFT code and VASP agreed within 0.05 eV on a centre and 1 point on a share nine times in ten, but another choice of orbitals often changes a share by 10 to 60% of itself, and typically moves a centre by 0.1 eV, or by 0.3 for an early metal's d and 0.7 for a metal's p."}, "notes": ["Our DFT code projects the states on free atoms' orbitals, made orthogonal by Löwdin's method, and our own script averages over energy, so counts and shares are approximate.", "A shell's centre is the mean energy of the middle 80% of its filled states, over all its element's atoms, and its marks are the means around their 10% and 90% points. Its count includes its share of the bonds, so a formally empty shell has one too.", "In our tests against measurement (in arXiv:1505.05245 and arXiv:2007.11150), r²SCAN put the d states of Zn and Cd 1.6 to 3.2 eV too high.", "Energies are from the Fermi level, and states are counted down to −17 eV. A shell may have gaps between its marks, so its centre is a mean and needn't be a level. Weight in a distant band can pull a mark far out, and the centre too.", "Densities of states are of both spins, and are converged to about 5%, except beside narrow peaks and in dips. Those at the Fermi level are averaged over about 0.1 eV, so beside a steep edge they take in its tail.", "The rest of the states lies in shells that aren't named, such as most elements' outer s, or in no orbital, as between the atoms. Most metals' empty p shells aren't projected on, so their neighbours' counts and shares take in part of that weight.", "The d shell of Sc is wide enough to take in part of the neighbours' states, so its weight in the filled states and at the Fermi level can be too high."], "values": {"filled_shells": {"Sc 3d": {"electrons_per_atom": 2.2, "centre_eV": -1.45, "lower_mark_eV": -4.7, "upper_mark_eV": -0.2}, "Zr 4d": {"electrons_per_atom": 3.5, "centre_eV": -1.62, "lower_mark_eV": -4.8, "upper_mark_eV": -0.3}, "Zn 3d": {"electrons_per_atom": 9.9, "centre_eV": -7.18, "lower_mark_eV": -7.4, "upper_mark_eV": -7.0}}, "states_at_the_fermi_level_per_eV_per_atom": 0.57, "mean_states_per_eV_per_atom_in_ranges_from_the_fermi_level": {"−1.5 to 0 eV": 0.79, "−0.3 to 0 eV": 0.81, "0 to 0.3 eV": 0.36, "0 to 1.5 eV": 0.64}, "shares_at_the_fermi_level_percent": {"Zr 4d": 59, "Sc 3d": 21, "Zn 3d": 1, "the rest": 18}, "states_at_the_fermi_level_per_eV_per_atom_of_its_element": {"Sc 3d": 0.98, "Zr 4d": 0.9, "Zn 3d": 0.012}}, "structure": {"cell": {"a": 3.313, "c": 13.377}, "sites": [["Sc", "1a", 0, 0, 0], ["Zr", "1b", 0, 0, 0.5], ["Zr", "2g", 0, 0, 0.2501], ["Zn", "2h", 0.5, 0.5, 0.1225], ["Zn", "2h", 0.5, 0.5, 0.3752]], "relaxed_in": "r²SCAN", "starting_structure": "a calculated one from the Alexandria database"}, "ground_state": {"method": "r²SCAN", "program": "our DFT code", "energy_above_hull_meV_per_atom": 6, "magnetic_order": "none"}, "notes_on_the_results": {"notes": ["Within 1.5 eV of the Fermi level the density of states, per eV and atom and averaged over about 0.1 eV, is highest (1.08) at −0.30 eV. It stays above half of that from −2.08 to +0.03 eV, which reaches beyond those 1.5 eV. Within 1.5 eV of the Fermi level it is lowest (0.24) at +0.25 eV."]}, "run_times": {"this_property": ["Our DFT code, r²SCAN single point with density of states (8 atoms, 363 k-points, 2,000-point k-mesh for the density of states): 13 s on 16 vCPUs (AMD EPYC)."]}}